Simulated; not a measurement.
{"formula": "MgNi3B", "space_group": "Pm-3m", "property": "orbital make-up of the electronic states", "method": {"name": "r²SCAN, with Löwdin's projections of the states", "program": "our DFT code", "known_error": "In our tests on 61 crystals, our DFT code and VASP agreed within 0.05 eV on a centre and 1 point on a share nine times in ten, but another choice of orbitals often changes a share by 10 to 60% of itself, and typically moves a centre by 0.1 eV, or by 0.3 for an early metal's d and 0.7 for a metal's p."}, "notes": ["Our DFT code projects the states on free atoms' orbitals, made orthogonal by Löwdin's method, and our own script averages over energy, so counts and shares are approximate.", "A shell's centre is the mean energy of the middle 80% of its filled states, over all its element's atoms, and its marks are the means around their 10% and 90% points. Its count includes its share of the bonds, so a formally empty shell has one too.", "Energies are from the Fermi level, and states are counted down to −12 eV, or −17 for B 2p. A shell may have gaps between its marks, so its centre is a mean and needn't be a level. Weight in a distant band can pull a mark far out, and the centre too.", "Densities of states are of both spins, and are converged to about 5%, except beside narrow peaks and in dips. Those at the Fermi level are averaged over about 0.1 eV, so beside a steep edge they take in its tail.", "The rest of the states lies in shells that aren't named, such as most elements' outer s, or in no orbital, as between the atoms. Most metals' empty p shells aren't projected on, so their neighbours' counts and shares take in part of that weight."], "caution": "The crystal's structure or ground state is in some doubt; see the notes after the results.", "values": {"filled_shells": {"Ni 3d": {"electrons_per_atom": 8.9, "centre_eV": -2.24, "lower_mark_eV": -4.2, "upper_mark_eV": -1.0}, "B 2p": {"electrons_per_atom": 3.0, "centre_eV": -4.79, "lower_mark_eV": -6.4, "upper_mark_eV": -1.9}}, "states_at_the_fermi_level_per_eV_per_atom": 0.63, "mean_states_per_eV_per_atom_in_ranges_from_the_fermi_level": {"−1.5 to 0 eV": 1.06, "−0.3 to 0 eV": 0.54, "0 to 0.3 eV": 0.65, "0 to 1.5 eV": 0.38}, "shares_at_the_fermi_level_percent": {"Ni 3d": 68, "B 2p": 13, "the rest": 18}, "states_at_the_fermi_level_per_eV_per_atom_of_its_element": {"Ni 3d": 0.72, "B 2p": 0.42}}, "structure": {"cell": {"a": 3.827}, "sites": [["Mg", "1a", 0, 0, 0], ["Ni", "3c", 0, 0.5, 0.5], ["B", "1b", 0.5, 0.5, 0.5]], "relaxed_in": "r²SCAN", "starting_structure": "a calculated one from the Open Quantum Materials Database"}, "ground_state": {"method": "r²SCAN", "program": "our DFT code", "energy_above_hull_meV_per_atom": 74, "magnetic_order": "ferromagnetic", "kind_of_order_is_decided_in_this_method": false}, "notes_on_the_results": {"notes": ["Within 1.5 eV of the Fermi level the density of states, per eV and atom and averaged over about 0.1 eV, is highest (2.56) at −1.30 eV. Within 1.5 eV of the Fermi level it is lowest (0.13) at −0.45 eV.", "The remaining notes are on the crystal's structure and ground state.", "The crystal's relaxation began in space group R3m with 5 atoms in the primitive cell, and ended within 0.03 Å of the higher symmetry of space group Pm-3m.", "The magnetic order is undecided, since the lowest states are too close to rank with confidence. DFT often gives a metal weak moments that the real one lacks, so this one's may not be real."]}, "run_times": {"this_property": ["Our DFT code, r²SCAN single point with density of states (5 atoms, 9×9×9 k-mesh, 17×17×17 k-mesh for the density of states, spin-polarised): 20 s on 16 vCPUs (AMD EPYC)."]}}